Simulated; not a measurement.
{"material": "amorphous SiO₂/largely crystalline HfO₂ with an oxide layer of 75% C and 25% Dy", "family": "dipole layers between amorphous silica and largely crystalline hafnia", "design": {"dopant": "Dy", "codopant": "C", "share": 75}, "added_cations_1e14_per_cm2": {"C": 5.44, "Dy": 1.81}, "method": "Learned potentials made this structure. NEP89 quenched the two films, and PET-MAD relaxed them, and then, with every mass set to 25 u, melted the middle of the stack at 5000 K, held it at 3200 K for 4.5 ps, cooled it to 1400 K in 9 ps and then to 100 K, and relaxed it. r²SCAN in our DFT code at 500 eV (PAW, Γ point, dipole correction) then relaxed it for up to 12 steps, towards 0.12 eV/Å. Atoms tagged 0 stayed where the potentials put them, and those tagged 2 moved as one body. The undoped stacks' and crystalline oxides' values were calculated beforehand in our DFT code, with the same PAW files. A threshold shift is the vacuum step of a blank, which is the same stack with a layer of HfO₂, less this stack's. The learned potential is poor for open 4f shells, so it melted Y in place of Dy, and only the DFT relaxation tells the two apart. There Dy is trivalent, with its 4f electrons held in the core, so their levels are left out of the gap. In trials with C alone, no chain of bonds joined the silica to the hafnia in 12 of 16 cells. The shift of such a cell is that of two separate faces with the oxide between them, and not of a bonded gate stack. About half of the carbon was free CO₂.", "check_against_measurements": "This method missed its check: for six elements, differences between mean shifts were 0.32 V off, where 0.25 was allowed and predicting no change gives 0.44. That supports a large change's direction, and not its size. The other quantities are unchecked. No measured shift was compared for C. Measured with Dy alone, in other stacks: about −0.25 V from a 1 nm cap, of which an unknown share reached the interface (Van Elshocht et al., Journal of Vacuum Science and Technology B 27, 209, 2009).", "limits": "There is no silicon channel, gate metal or fixed charge, and the layer was put at the interface by hand. The potentials have no explicit long-range electrostatics. PET-MAD's energies favour large dipoles more than r²SCAN's do, so it probably exaggerates differences between layers. The slab's free faces can set its gap. The melt's height is fixed by an assumed volume for each oxide, which the added thickness mostly repeats.", "note": "This is one small glass. Its step scatters from glass to glass by 0.6 to 1.2 V, depending on the layer, so only the mean of many is a prediction. A state's shares are as our DFT code divides it among the atoms, and another division would give other shares.", "caution": "Some of these results are doubtful; see the notes after them.", "zero_of_the_shifts": "The blank only adds HfO₂ to HfO₂, which should shift nothing, yet its vacuum step lies 0.26 ± 0.05 V from that of the stack with no layer, for an unknown cause. So the zero of these shifts is unsure by about that much, and those from the blank were mostly more negative than the measured ones.", "r2SCAN": {"vacuum_step_hafnia_less_silica_eV": -1.476, "slab_gap_eV": 4.021, "highest_filled_state_shares": {"Si": 0.0, "O": 0.96, "Hf": 0.04, "Dy": 0.0, "C": 0.0}, "lowest_empty_state_shares": {"Si": 0.01, "O": 0.39, "Hf": 0.47, "Dy": 0.01, "C": 0.12}, "threshold_shift_V": -0.829, "largest_force_left_eV_per_angstrom": 2.439, "dopants": {"C": {"effective_coordination_number": 2.24, "oxygen_bond_angstrom": 1.198, "share_of_its_oxygens_on_Si": 0.14, "share_of_its_oxygens_on_Hf": 0.21}, "Dy": {"effective_coordination_number": 4.08, "oxygen_bond_angstrom": 2.168, "share_of_its_oxygens_on_Si": 0.78, "share_of_its_oxygens_on_Hf": 0.11}}, "Si_O_Si_bridges": 41, "oxygens_on_one_Si": 14, "O_O_bonds": 0}, "structure_from_the_learned_potentials": {"cell_angstrom": [10.5, 10.5, 30.0], "elements": "Si O Si Si Si O O Si O O Si O O O O O Si O Si O O O O Si O Si Si O O O O Si O O O Si Si Si O O O Si Si Si Si O Si O O O O O O Si O O Si O O O O O O O O O Si O O Si O O Hf Hf O O O O Hf O Hf O O O O O O O Hf O O O O Hf Hf O O O Hf Hf O O Hf Hf O O O Hf O O O O O O O Hf Hf O Hf O O O O O O O O Hf O Hf O Hf Hf O O Hf O Hf O Hf O Hf Hf O O Dy C C O O O O O C Dy O C C C O O O O O O O O", "tags": "00010100000110000111010101100011010000111011011010101100001101001110101121222121112211121121222212212221221122112221221111221112121121122122111111111111111111111111111", "positions_angstrom": [[4.517, 4.554, 6.217], [3.075, 4.313, 6.91], [4.161, 9.939, 6.234], [7.317, 8.532, 12.559], [8.043, 7.101, 6.299], [4.173, 0.798, 10.274], [4.951, 3.144, 5.56], [3.866, 0.668, 8.714], [1.1, 3.578, 8.577], [8.564, 9.489, 8.665], [5.426, 1.963, 6.577], [9.881, 0.306, 10.658], [1.511, 2.402, 14.824], [9.339, 2.092, 8.305], [1.422, 2.11, 6.469], [8.844, 5.83, 5.703], [1.598, 0.598, 7.05], [2.975, 9.414, 11.443], [3.13, 0.533, 11.516], [7.751, 9.439, 11.24], [9.036, 8.365, 6.361], [5.491, 4.846, 12.065], [6.899, 2.22, 7.143], [1.795, 2.938, 16.362], [2.257, 0.732, 8.528], [5.447, 6.265, 11.275], [8.998, 9.501, 10.246], [7.51, 6.721, 7.797], [4.508, 1.939, 7.931], [8.569, 0.456, 6.408], [1.411, 7.528, 12.34], [0.521, 7.207, 10.984], [5.689, 4.797, 7.323], [6.685, 2.439, 12.039], [2.621, 10.382, 6.014], [6.006, 6.187, 8.096], [9.541, 4.578, 6.418], [8.461, 1.982, 6.924], [3.974, 6.907, 11.491], [5.747, 6.066, 9.683], [9.809, 8.102, 10.504], [9.264, 9.726, 7.198], [6.662, 3.885, 12.693], [6.535, 4.175, 15.792], [1.624, 3.633, 7.024], [0.434, 4.49, 13.19], [0.13, 1.614, 11.243], [5.227, 0.574, 5.762], [6.473, 7.297, 11.925], [0.638, 4.596, 6.159], [3.828, 0.963, 12.871], [5.017, 7.252, 7.375], [8.551, 7.852, 13.362], [2.714, 7.854, 11.34], [9.304, 4.631, 8.052], [4.519, 5.859, 5.226], [5.155, 7.275, 5.748], [0.322, 10.137, 7.243], [0.406, 2.609, 17.208], [1.815, 7.4, 10.003], [6.736, 7.377, 5.365], [7.876, 5.146, 15.826], [4.384, 8.617, 5.327], [4.37, 9.854, 7.873], [10.475, 5.673, 11.371], [10.083, 2.99, 10.506], [0.258, 2.97, 13.954], [8.979, 3.137, 5.902], [7.075, 3.125, 16.993], [10.008, 3.449, 8.937], [8.001, 4.73, 12.774], [2.035, 4.535, 16.259], [3.623, 2.956, 23.254], [1.795, 9.978, 20.585], [8.866, 1.545, 22.769], [3.625, 1.584, 24.728], [1.876, 4.074, 22.952], [3.583, 0.646, 20.831], [0.124, 2.959, 23.25], [6.781, 3.498, 20.877], [6.862, 2.383, 19.248], [4.934, 3.807, 18.968], [5.372, 1.545, 22.768], [3.621, 6.843, 24.699], [3.15, 2.476, 17.166], [0.314, 3.362, 21.099], [8.649, 9.143, 19.097], [1.878, 9.33, 22.94], [5.193, 4.813, 20.793], [0.261, 5.957, 20.02], [7.124, 4.404, 24.773], [0.138, 8.822, 21.189], [3.62, 4.401, 24.774], [0.127, 8.214, 23.22], [5.372, 5.552, 24.338], [8.872, 4.071, 22.958], [7.285, 8.524, 16.872], [3.63, 9.64, 24.758], [8.877, 0.289, 24.346], [8.944, 9.985, 20.834], [5.372, 4.072, 22.962], [0.126, 4.404, 24.767], [7.126, 8.21, 23.225], [9.088, 3.687, 16.935], [0.123, 6.844, 24.692], [5.369, 6.799, 22.746], [5.454, 8.93, 19.108], [0.32, 2.36, 19.362], [5.381, 9.328, 22.943], [1.876, 6.803, 22.742], [3.409, 5.94, 20.534], [6.308, 3.423, 14.343], [7.121, 1.586, 24.73], [0.128, 9.641, 24.758], [0.126, 1.585, 24.719], [3.665, 4.72, 17.405], [3.628, 8.211, 23.222], [7.121, 6.844, 24.701], [3.817, 7.627, 19.396], [3.771, 8.688, 21.187], [9.638, 3.455, 15.008], [2.024, 3.789, 19.171], [8.868, 6.8, 22.743], [7.13, 9.641, 24.764], [5.826, 6.359, 19.718], [2.228, 8.772, 19.149], [9.263, 0.166, 14.907], [1.875, 5.552, 24.331], [9.968, 5.088, 18.135], [7.121, 2.958, 23.255], [1.859, 1.064, 19.112], [7.204, 7.808, 19.358], [8.873, 5.552, 24.333], [10.405, 0.726, 20.431], [3.585, 3.408, 21.158], [5.379, 0.29, 24.347], [1.88, 1.547, 22.767], [1.782, 4.81, 20.896], [8.876, 9.329, 22.941], [1.879, 0.29, 24.344], [3.092, 9.534, 15.69], [3.512, 2.158, 19.388], [5.361, 10.236, 20.715], [5.256, 1.173, 19.054], [10.456, 7.0, 15.882], [5.848, 1.062, 13.398], [10.177, 10.213, 14.348], [0.886, 4.831, 11.944], [7.246, 0.748, 20.469], [7.518, 0.325, 17.038], [7.111, 8.647, 21.143], [8.657, 6.322, 19.397], [5.178, 4.887, 16.192], [7.431, 9.681, 16.97], [9.1, 5.921, 13.994], [4.898, 0.482, 15.642], [3.978, 10.26, 15.65], [9.797, 5.801, 19.209], [0.254, 8.007, 16.392], [8.848, 2.601, 18.728], [6.463, 9.547, 13.455], [3.455, 6.581, 17.773], [1.715, 1.304, 11.236], [0.6, 9.755, 13.83], [1.912, 4.469, 11.478], [0.509, 9.008, 16.889], [10.286, 1.932, 12.825]]}, "structure_after_r2SCAN": {"cell_angstrom": [10.5, 10.5, 30.0], "elements": "Si O Si Si Si O O Si O O Si O O O O O Si O Si O O O O Si O Si Si O O O O Si O O O Si Si Si O O O Si Si Si Si O Si O O O O O O Si O O Si O O O O O O O O O Si O O Si O O Hf Hf O O O O Hf O Hf O O O O O O O Hf O O O O Hf Hf O O O Hf Hf O O Hf Hf O O O Hf O O O O O O O Hf Hf O Hf O O O O O O O O Hf O Hf O Hf Hf O O Hf O Hf O Hf O Hf Hf O O Dy C C O O O O O C Dy O C C C O O O O O O O O", "tags": "00010100000110000111010101100011010000111011011010101100001101001110101121222121112211121121222212212221221122112221221111221112121121122122111111111111111111111111111", "positions_angstrom": [[4.517, 4.554, 6.217], [3.075, 4.313, 6.91], [4.161, 9.939, 6.234], [7.111, 8.644, 12.512], [8.043, 7.101, 6.299], [4.106, 0.822, 10.288], [4.951, 3.144, 5.56], [3.866, 0.668, 8.714], [1.1, 3.578, 8.577], [8.564, 9.489, 8.665], [5.426, 1.963, 6.577], [9.704, 0.337, 10.731], [1.298, 2.852, 14.764], [9.339, 2.092, 8.305], [1.422, 2.11, 6.469], [8.844, 5.83, 5.703], [1.598, 0.598, 7.05], [2.779, 9.479, 11.342], [2.984, 0.582, 11.465], [7.504, 9.447, 11.126], [9.036, 8.365, 6.361], [5.174, 4.87, 11.911], [6.899, 2.22, 7.143], [1.53, 3.626, 16.191], [2.257, 0.732, 8.528], [5.31, 6.324, 11.218], [8.843, 9.542, 10.258], [7.51, 6.721, 7.797], [4.508, 1.939, 7.931], [8.569, 0.456, 6.408], [1.325, 7.502, 12.191], [0.406, 7.261, 10.847], [5.689, 4.797, 7.323], [6.247, 2.342, 12.04], [2.621, 10.382, 6.014], [6.006, 6.187, 8.096], [9.541, 4.578, 6.418], [8.461, 1.982, 6.924], [3.881, 7.044, 11.283], [5.773, 6.137, 9.682], [9.653, 8.157, 10.555], [9.264, 9.726, 7.198], [6.306, 3.854, 12.506], [6.17, 4.598, 15.493], [1.624, 3.633, 7.024], [0.179, 4.586, 12.987], [0.007, 1.639, 11.242], [5.227, 0.574, 5.762], [6.327, 7.265, 12.046], [0.638, 4.596, 6.159], [3.562, 0.956, 12.89], [5.017, 7.252, 7.375], [8.402, 8.043, 13.269], [2.583, 7.927, 11.184], [9.304, 4.631, 8.052], [4.519, 5.859, 5.226], [5.155, 7.275, 5.748], [0.322, 10.137, 7.243], [0.113, 3.385, 17.007], [1.665, 7.511, 9.847], [6.736, 7.377, 5.365], [7.546, 5.502, 15.349], [4.384, 8.617, 5.327], [4.37, 9.854, 7.873], [10.329, 5.729, 11.157], [10.0, 3.024, 10.508], [-0.01, 3.141, 13.851], [8.979, 3.137, 5.902], [6.684, 3.723, 16.821], [10.008, 3.449, 8.937], [7.69, 4.61, 12.348], [1.778, 5.2, 15.958], [3.213, 3.88, 22.945], [1.42, 10.792, 20.285], [8.456, 2.469, 22.46], [3.215, 2.507, 24.419], [1.466, 4.998, 22.643], [3.201, 1.487, 20.59], [-0.286, 3.883, 22.94], [6.406, 4.396, 20.605], [6.501, 3.206, 19.03], [4.564, 4.672, 18.694], [4.962, 2.469, 22.459], [3.211, 7.767, 24.39], [2.879, 3.226, 17.011], [-0.115, 4.277, 20.807], [8.179, 10.086, 18.727], [1.468, 10.254, 22.631], [4.804, 5.708, 20.503], [-0.133, 6.786, 19.612], [6.714, 5.328, 24.464], [-0.264, 9.646, 20.856], [3.21, 5.325, 24.465], [-0.283, 9.137, 22.911], [4.962, 6.476, 24.029], [8.462, 4.994, 22.648], [6.817, 8.913, 16.534], [3.219, 10.563, 24.449], [8.466, 1.213, 24.037], [8.554, 10.825, 20.503], [4.961, 4.995, 22.653], [-0.284, 5.328, 24.458], [6.716, 9.134, 22.915], [8.735, 4.249, 16.642], [-0.287, 7.767, 24.383], [4.959, 7.722, 22.437], [5.054, 9.793, 18.77], [-0.054, 3.183, 19.138], [4.971, 10.252, 22.634], [1.466, 7.727, 22.433], [3.005, 6.811, 20.189], [5.977, 3.632, 14.191], [6.711, 2.509, 24.421], [-0.282, 10.565, 24.449], [-0.284, 2.508, 24.41], [3.41, 5.507, 17.076], [3.218, 9.135, 22.913], [6.711, 7.768, 24.392], [3.432, 8.478, 19.045], [3.373, 9.529, 20.857], [9.269, 3.648, 14.769], [1.636, 4.606, 18.9], [8.458, 7.724, 22.434], [6.72, 10.564, 24.454], [5.461, 7.228, 19.433], [1.853, 9.623, 18.804], [9.267, 0.125, 14.906], [1.465, 6.476, 24.022], [9.467, 5.768, 17.84], [6.711, 3.881, 22.946], [1.489, 1.893, 18.88], [6.808, 8.687, 19.019], [8.463, 6.475, 24.024], [10.043, 1.568, 20.224], [3.187, 4.309, 20.873], [4.969, 1.213, 24.038], [1.469, 2.471, 22.458], [1.383, 5.686, 20.569], [8.466, 10.252, 22.632], [1.469, 1.213, 24.035], [2.023, 10.53, 15.839], [3.137, 3.003, 19.163], [4.972, 11.074, 20.422], [4.894, 2.025, 18.828], [10.246, 6.714, 15.216], [5.525, 1.115, 13.556], [10.107, 10.165, 14.238], [0.722, 4.894, 11.79], [6.86, 1.607, 20.258], [6.788, 0.651, 15.903], [6.717, 9.507, 20.822], [8.286, 7.232, 18.984], [4.866, 5.453, 15.774], [6.831, 10.027, 16.23], [8.755, 5.958, 13.455], [4.136, 0.972, 15.66], [3.059, 11.014, 15.726], [9.378, 6.612, 18.837], [-0.104, 7.592, 15.979], [8.49, 3.264, 18.457], [6.236, 9.632, 13.422], [3.251, 7.383, 17.401], [1.589, 1.375, 11.153], [0.467, 9.715, 13.603], [1.775, 4.559, 11.376], [0.019, 8.46, 16.727], [10.173, 1.96, 12.822]]}, "notes_on_the_results": {"known_limit": "Where our DFT code holds a lanthanide's 4f shell in the core, it uses pslibrary's PAW files with an added f projector. That projector was set by agreement with VASP, so a repeat in VASP isn't wholly independent. "}, "run_times": ["melt and quench of 2 cells with the learned potential PET-MAD, 64 runs (167 atoms): 2,157 to 5,094 s each on 4 vCPUs (AMD EPYC, Intel Xeon).", "r²SCAN relaxation in our DFT code, 122 runs (167 atoms): 182 to 1,385 s each on 16 vCPUs (AMD EPYC, Intel Xeon).", "HSE06 single point in our DFT code, 4 runs (167 atoms): 470 to 719 s each on 16 vCPUs (AMD EPYC).", "r²SCAN relaxation in our DFT code (167 atoms): 643 s on 16 vCPUs (AMD EPYC)."]}